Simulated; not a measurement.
{"material": "amorphous SiO₂/largely crystalline HfO₂ with an oxide layer of 75% P and 25% Pa", "family": "dipole layers between amorphous silica and largely crystalline hafnia", "design": {"dopant": "P", "codopant": "Pa", "share": 25}, "added_cations_1e14_per_cm2": {"P": 5.44, "Pa": 1.81}, "method": "Learned potentials made this structure. NEP89 quenched the two films, and PET-MAD relaxed them, and then, with every mass set to 25 u, melted the middle of the stack at 5000 K, held it at 3200 K for 4.5 ps, cooled it to 1400 K in 9 ps and then to 100 K, and relaxed it. r²SCAN at 500 eV (PAW, Γ point, dipole correction) then relaxed it for up to 12 steps, towards 0.12 eV/Å. Atoms tagged 0 stayed where the potentials put them, and those tagged 2 moved as one body. The undoped stacks' and crystalline oxides' values were calculated beforehand in the DFT code, with the same PAW files. A threshold shift is the vacuum step of a blank, which is the same stack with a layer of HfO₂, less this stack's. In trials with P alone, no chain of bonds joined the silica to the hafnia in 3 of 16 cells. The shift of such a cell is that of two separate faces with the oxide between them, and not of a bonded gate stack.", "check_against_measurements": "This method missed its check: for six elements, differences between mean shifts were 0.32 V off, where 0.25 was allowed and predicting no change gives 0.44. That supports a large change's direction, and not its size. The other quantities are unchecked. No measured shift was compared for P. No measured shift was compared for Pa.", "limits": "There is no silicon channel, gate metal or fixed charge, and the layer was put at the interface by hand. The potentials have no explicit long-range electrostatics. PET-MAD's energies favour large dipoles more than r²SCAN's do, so it probably exaggerates differences between layers. The slab's free faces can set its gap. The melt's height is fixed by an assumed volume for each oxide, which the added thickness mostly repeats.", "note": "This is one small glass. Its step scatters from glass to glass by 0.6 to 1.2 V, depending on the layer, so only the mean of many is a prediction. A state's shares are as the DFT code divides it among the atoms, and another division would give other shares.", "zero_of_the_shifts": "The blank only adds HfO₂ to HfO₂, which should shift nothing, yet its vacuum step lies 0.26 ± 0.05 V from that of the stack with no layer, for an unknown cause. So the zero of these shifts is unsure by about that much, and those from the blank were mostly more negative than the measured ones.", "threshold_shift_of_all_cells_V": {"mean": -0.594, "standard_error": 0.094, "cells": 126, "mean_from_the_stack_with_no_layer": -0.326}, "r2SCAN": {"vacuum_step_hafnia_less_silica_eV": -0.698, "slab_gap_eV": 2.758, "highest_filled_state_shares": {"O": 0.95, "Si": 0.0, "Hf": 0.05, "P": 0.0, "Pa": 0.0}, "lowest_empty_state_shares": {"O": 0.09, "Si": 0.0, "Hf": 0.0, "P": 0.0, "Pa": 0.9}, "threshold_shift_V": -1.16, "largest_force_left_eV_per_angstrom": 0.109, "dopants": {"P": {"effective_coordination_number": 3.97, "oxygen_bond_angstrom": 1.537, "share_of_its_oxygens_on_Si": 0.17, "share_of_its_oxygens_on_Hf": 0.54}, "Pa": {"effective_coordination_number": 5.4, "oxygen_bond_angstrom": 2.187, "share_of_its_oxygens_on_Si": 0.0, "share_of_its_oxygens_on_Hf": 0.46}}, "Si_O_Si_bridges": 46, "oxygens_on_one_Si": 4, "O_O_bonds": 0}, "structure_from_the_learned_potentials": {"cell_angstrom": [10.5, 10.5, 30.0], "elements": "O O Si O Si O O O O O Si Si O O O O O O O Si O O Si O O O O O Si O O O O Si O Si O Si O O Si O O O Si O O O Si O Si Si Si Si Si O O O O O O O O O Si Si Si Si O Si O Si Hf O O O Hf Hf O O O O O O Hf Hf O O O O O O O O O O O O O O O Hf Hf O O Hf Hf O O Hf Hf O O O Hf O O Hf Hf Hf O Hf O O O O O Hf O O Hf Hf O Hf O O O O Hf Hf O O Hf Hf O O O P O O P Pa O P O O O O O Pa P P O O O O P O O O O O", "tags": "0001001101111000001110110011010100000101011001001011111111001111100000001122122121212221211112212222221121111222212211221121211222112111121211121111111111111111111111111111", "positions_angstrom": [[3.497, 2.172, 6.129], [4.709, 10.22, 8.456], [0.591, 2.062, 8.491], [7.311, 2.495, 9.04], [2.102, 1.363, 6.14], [1.678, 7.81, 5.032], [0.656, 2.108, 10.095], [3.472, 3.658, 11.112], [9.574, 1.588, 8.148], [8.543, 0.624, 10.469], [7.089, 3.997, 9.524], [9.626, 5.066, 11.031], [6.035, 4.217, 10.744], [1.025, 2.388, 5.474], [9.637, 4.157, 6.222], [4.038, 8.484, 5.684], [7.383, 0.137, 8.099], [5.687, 0.768, 6.29], [4.857, 8.402, 10.576], [4.607, 4.774, 11.259], [10.391, 6.106, 10.058], [10.448, 8.305, 8.765], [4.581, 1.016, 9.412], [8.574, 4.305, 10.077], [1.365, 6.654, 7.412], [8.922, 6.267, 7.843], [8.258, 7.564, 10.087], [2.374, 7.883, 9.677], [2.509, 8.99, 5.79], [0.522, 9.977, 13.577], [2.26, 10.498, 5.264], [3.239, 1.203, 10.297], [4.19, 7.248, 8.06], [8.236, 1.189, 8.967], [9.948, 6.637, 5.497], [6.011, 10.142, 7.431], [7.526, 5.428, 5.803], [3.926, 7.42, 9.657], [5.747, 3.474, 6.204], [5.514, 9.916, 12.683], [4.978, 2.168, 6.744], [8.703, 5.857, 12.108], [0.248, 4.159, 11.712], [4.911, 2.234, 8.387], [9.001, 5.64, 6.351], [6.855, 7.745, 12.261], [5.216, 6.1, 6.164], [1.629, 1.094, 7.688], [0.469, 2.566, 11.636], [0.963, 3.523, 7.851], [5.395, 8.424, 12.113], [9.475, 7.07, 9.12], [5.681, 0.928, 12.152], [3.214, 2.158, 11.637], [8.313, 7.376, 11.71], [4.117, 5.989, 10.355], [4.706, 5.19, 12.851], [1.808, 2.105, 12.394], [6.573, 4.87, 8.257], [2.074, 9.091, 7.342], [7.075, 1.636, 12.526], [5.732, 0.886, 10.532], [9.702, 1.952, 12.387], [4.406, 1.768, 12.652], [8.481, 0.992, 12.055], [6.244, 4.941, 6.65], [4.938, 7.596, 6.692], [1.471, 7.997, 8.338], [6.199, 8.6, 6.964], [1.042, 6.544, 5.813], [1.518, 5.007, 5.529], [0.704, 3.779, 6.249], [9.755, 8.348, 20.896], [8.005, 2.599, 20.828], [6.343, 6.492, 23.153], [9.843, 3.969, 22.963], [6.009, 2.106, 20.734], [8.092, 5.377, 23.445], [8.088, 9.256, 24.899], [8.018, 10.46, 21.389], [6.342, 3.968, 22.962], [4.567, 5.287, 21.311], [2.842, 6.491, 23.155], [2.146, 3.384, 16.239], [4.592, 5.378, 23.445], [1.091, 0.129, 23.431], [8.095, 6.817, 24.965], [8.021, 5.284, 21.343], [9.841, 1.248, 23.145], [10.03, 9.977, 19.954], [1.822, 10.474, 21.078], [4.401, 2.267, 16.049], [1.182, 7.749, 20.948], [4.59, 9.257, 24.903], [4.592, 6.816, 24.968], [0.956, 4.904, 21.309], [6.339, 9.22, 22.95], [4.59, 4.003, 24.914], [9.842, 6.494, 23.143], [4.59, 1.561, 24.96], [9.842, 9.223, 22.948], [6.343, 7.966, 24.536], [2.31, 5.275, 16.924], [2.953, 2.492, 20.502], [2.842, 9.218, 22.949], [5.711, 3.309, 17.235], [9.615, 4.021, 20.784], [0.022, 2.237, 20.138], [7.672, 7.874, 21.081], [1.091, 5.377, 23.444], [9.842, 7.965, 24.53], [1.093, 4.003, 24.916], [1.091, 1.56, 24.962], [9.425, 4.714, 18.988], [2.842, 7.966, 24.536], [2.841, 1.244, 23.144], [4.876, 8.048, 20.841], [6.384, 9.478, 20.623], [9.842, 2.71, 24.543], [6.341, 2.71, 24.542], [0.466, 5.903, 16.672], [2.796, 4.39, 20.64], [8.09, 4.003, 24.918], [8.705, 1.943, 17.92], [2.84, 3.967, 22.96], [2.081, 8.834, 16.582], [9.158, 9.47, 17.342], [4.59, 0.128, 23.43], [1.087, 6.816, 24.965], [6.341, 1.244, 23.147], [8.817, 1.044, 19.712], [9.171, 5.365, 17.224], [8.091, 1.561, 24.964], [1.703, 1.24, 19.532], [0.687, 0.616, 17.827], [2.992, 1.73, 17.959], [8.037, 7.226, 16.965], [1.09, 9.256, 24.902], [6.308, 6.357, 20.882], [8.091, 0.131, 23.43], [4.472, 4.874, 16.92], [5.538, 3.211, 19.213], [2.836, 8.77, 20.887], [2.842, 2.71, 24.54], [9.415, 8.64, 14.815], [6.029, 6.276, 18.969], [7.031, 4.866, 16.963], [3.23, 8.543, 17.538], [4.9, 0.319, 21.287], [6.692, 0.766, 19.477], [8.436, 8.336, 18.009], [5.714, 6.651, 17.008], [8.552, 10.196, 13.02], [4.402, 6.312, 13.92], [9.334, 7.544, 18.992], [7.113, 2.293, 16.097], [5.665, 6.494, 14.773], [3.188, 6.068, 14.751], [9.37, 1.257, 15.57], [0.428, 10.252, 16.038], [9.711, 9.23, 13.468], [8.61, 2.28, 16.424], [9.616, 8.201, 12.286], [3.01, 9.304, 18.879], [7.135, 8.829, 18.665], [2.302, 4.716, 18.79], [2.929, 2.074, 16.459], [4.633, 8.768, 16.967], [2.24, 1.004, 15.6], [3.237, 7.015, 17.81], [4.301, 7.619, 13.038], [9.27, 3.643, 16.173]]}, "structure_after_r2SCAN": {"cell_angstrom": [10.5, 10.5, 30.0], "elements": "O O Si O Si O O O O O Si Si O O O O O O O Si O O Si O O O O O Si O O O O Si O Si O Si O O Si O O O Si O O O Si O Si Si Si Si Si O O O O O O O O O Si Si Si Si O Si O Si Hf O O O Hf Hf O O O O O O Hf Hf O O O O O O O O O O O O O O O Hf Hf O O Hf Hf O O Hf Hf O O O Hf O O Hf Hf Hf O Hf O O O O O Hf O O Hf Hf O Hf O O O O Hf Hf O O Hf Hf O O O P O O P Pa O P O O O O O Pa P P O O O O P O O O O O", "tags": "0001001101111000001110110011010100000101011001001011111111001111100000001122122121212221211112212222221121111222212211221121211222112111121211121111111111111111111111111111", "positions_angstrom": [[3.497, 2.172, 6.129], [4.709, 10.22, 8.456], [0.591, 2.062, 8.491], [7.311, 2.486, 8.994], [2.102, 1.363, 6.14], [1.678, 7.81, 5.032], [0.674, 2.127, 10.092], [3.475, 3.651, 11.068], [9.574, 1.588, 8.148], [8.551, 0.616, 10.461], [7.12, 3.979, 9.494], [9.626, 5.059, 11.013], [6.062, 4.149, 10.7], [1.025, 2.388, 5.474], [9.637, 4.157, 6.222], [4.038, 8.484, 5.684], [7.383, 0.137, 8.099], [5.687, 0.768, 6.29], [4.844, 8.393, 10.574], [4.645, 4.731, 11.195], [10.38, 6.111, 10.05], [10.448, 8.305, 8.765], [4.594, 1.014, 9.418], [8.611, 4.265, 10.044], [1.365, 6.654, 7.412], [8.922, 6.267, 7.843], [8.221, 7.547, 10.029], [2.371, 7.854, 9.676], [2.509, 8.99, 5.79], [0.797, 9.842, 13.191], [2.26, 10.498, 5.264], [3.251, 1.184, 10.305], [4.19, 7.248, 8.06], [8.236, 1.189, 8.967], [9.948, 6.637, 5.497], [6.011, 10.142, 7.431], [7.526, 5.428, 5.803], [3.925, 7.403, 9.655], [5.747, 3.474, 6.204], [5.451, 9.907, 12.684], [4.978, 2.168, 6.744], [8.654, 5.838, 12.058], [0.267, 4.187, 11.704], [4.911, 2.234, 8.387], [9.001, 5.64, 6.351], [6.898, 7.82, 12.225], [5.216, 6.1, 6.164], [1.629, 1.094, 7.688], [0.489, 2.593, 11.632], [0.963, 3.523, 7.851], [5.405, 8.422, 12.099], [9.475, 7.074, 9.107], [5.687, 0.91, 12.161], [3.227, 2.159, 11.629], [8.308, 7.362, 11.646], [4.162, 5.966, 10.319], [4.86, 5.116, 12.768], [1.824, 2.13, 12.392], [6.573, 4.87, 8.257], [2.074, 9.091, 7.342], [7.109, 1.535, 12.566], [5.747, 0.884, 10.537], [9.694, 2.001, 12.35], [4.437, 1.8, 12.634], [8.525, 0.969, 12.05], [6.244, 4.941, 6.65], [4.938, 7.596, 6.692], [1.471, 7.997, 8.338], [6.199, 8.6, 6.964], [1.042, 6.544, 5.813], [1.518, 5.007, 5.529], [0.704, 3.779, 6.249], [10.414, 7.931, 20.535], [8.751, 1.922, 20.406], [7.11, 5.819, 22.816], [10.61, 3.296, 22.626], [6.782, 1.486, 20.285], [8.86, 4.704, 23.108], [8.856, 8.583, 24.562], [8.922, 9.682, 20.951], [7.11, 3.294, 22.624], [5.341, 4.59, 20.987], [3.609, 5.818, 22.818], [2.793, 3.023, 15.997], [5.359, 4.704, 23.108], [1.858, -0.544, 23.094], [8.863, 6.144, 24.628], [8.742, 4.611, 21.016], [10.609, 0.575, 22.808], [10.961, 9.48, 19.523], [2.517, 9.848, 20.892], [5.01, 1.883, 15.766], [1.794, 7.18, 20.603], [5.357, 8.584, 24.566], [5.36, 6.143, 24.631], [1.707, 4.239, 20.981], [7.107, 8.547, 22.613], [5.358, 3.33, 24.577], [10.61, 5.821, 22.806], [5.357, 0.888, 24.623], [10.61, 8.55, 22.611], [7.11, 7.293, 24.199], [2.952, 4.902, 16.736], [3.624, 1.808, 20.135], [3.609, 8.544, 22.612], [6.389, 2.99, 16.814], [10.357, 3.382, 20.43], [0.734, 1.638, 19.735], [8.377, 7.226, 20.679], [1.858, 4.704, 23.107], [10.61, 7.292, 24.193], [1.86, 3.33, 24.579], [1.859, 0.887, 24.625], [10.128, 4.266, 18.708], [3.609, 7.293, 24.199], [3.608, 0.571, 22.807], [5.544, 7.446, 20.477], [7.077, 8.84, 20.321], [10.609, 2.037, 24.206], [7.109, 2.037, 24.204], [1.117, 5.568, 16.485], [3.546, 3.705, 20.366], [8.858, 3.33, 24.581], [9.249, 1.665, 17.578], [3.608, 3.294, 22.623], [2.618, 8.507, 16.336], [9.509, 9.308, 17.255], [5.358, -0.545, 23.092], [1.854, 6.143, 24.628], [7.109, 0.571, 22.81], [9.588, 0.415, 19.159], [9.826, 5.064, 17.007], [8.859, 0.888, 24.627], [2.375, 0.522, 19.232], [1.161, 0.268, 17.456], [3.541, 1.192, 17.608], [8.694, 6.94, 16.486], [1.858, 8.583, 24.565], [7.064, 5.683, 20.559], [8.859, -0.542, 23.093], [5.135, 4.583, 16.571], [6.302, 2.585, 18.739], [3.482, 8.127, 20.582], [3.609, 2.037, 24.202], [9.814, 8.593, 14.643], [6.726, 5.592, 18.66], [7.679, 4.604, 16.547], [3.776, 8.2, 17.285], [5.683, -0.264, 20.958], [7.464, 0.074, 19.132], [8.961, 7.95, 17.643], [6.36, 6.331, 16.814], [8.75, 10.159, 12.974], [4.663, 6.213, 13.866], [9.929, 7.148, 18.54], [7.802, 2.049, 15.636], [5.991, 6.393, 14.585], [3.511, 5.9, 14.757], [10.055, 0.986, 15.274], [1.009, 9.94, 15.696], [9.943, 9.182, 13.262], [9.266, 2.027, 16.093], [9.672, 8.14, 12.134], [3.517, 8.983, 18.626], [7.559, 8.119, 18.279], [3.134, 4.26, 18.555], [3.531, 1.681, 16.164], [5.17, 8.434, 16.72], [2.804, 0.663, 15.247], [3.808, 6.693, 17.642], [4.398, 7.529, 13.037], [9.963, 3.374, 15.89]]}, "run_times": ["melt and quench of 2 cells with the learned potential PET-MAD, 64 runs (172 atoms): 2,131 to 17,304 s each on 4 vCPUs (AMD EPYC, Intel Xeon).", "r²SCAN relaxation, 128 runs (172 atoms): 285 to 2,963 s each on 16 vCPUs (AMD EPYC, Intel Xeon).", "HSE06 single point, 4 runs (172 atoms): 396 to 627 s each on 16 vCPUs (AMD EPYC)."]}